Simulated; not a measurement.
{"formula": "EuSe", "space_group": "Fm-3m", "property": "relaxed structure and ground state", "method": {"name": "BLYP", "program": "dft", "in_general": "The crystal is relaxed with density functional theory in a plane-wave PAW code, using BLYP, a GGA functional, with spin. DFT starts from a learned potential's guess (PET-MAD or PET-OMat) where that lies near the starting structure, and from the starting structure too where the guess goes far. A few collinear magnetic orders are tried wherever a moment survives, and the relaxation keeps the starting symmetry unless such an order lowers it. All this is at 0 K, for perfectly ordered crystals, without zero-point energy, spin–orbit coupling, a Hubbard U or long-range dispersion forces.", "caveats": ["The ground state's runs didn't search the filling of the open d or f shell, so a state of lower energy, perhaps with a gap, may have been missed."]}, "notes": ["Eu's 4f electrons are in the valence. Functionals often place such levels poorly, and we haven't tested BLYP on them."], "structure": {"cell": {"a": 6.256}, "sites": [["Eu", "4a", 0, 0, 0], ["Se", "4b", 0.5, 0.5, 0.5]], "relaxed_in": "BLYP", "starting_structure": "a measured one from the Crystallography Open Database", "before_relaxation": {"space_group": "Fm-3m", "cell": {"a": 6.191}, "sites": [["Eu", "4a", 0, 0, 0], ["Se", "4b", 0.5, 0.5, 0.5]]}}, "values": {"volume_Å3_per_atom": 30.6, "density_g_per_cm3": 6.27, "formation_energy_eV_per_atom": -2.092, "band_gap_eV": 0.0, "magnetic_order": "ferromagnetic", "net_spin_moment_μB_per_formula_unit": 7.0, "largest_atomic_spin_moment_μB": 6.84}, "measured": ["Measured at an unlisted temperature: a = 6.191 Å (Wyckoff, Crystal Structures, volume 1, 1963; COD 9008634). The relaxed volume is 3.2% larger."], "notes_on_the_results": {"notes": ["Relaxed EuSe: space group Fm-3m, 2 atoms in the primitive cell, 30.60 Å³ per atom, 6.27 g/cm³", "Neighbours: Eu has 6 Se at 3.13 Å [EuSe₆ octahedron]. Se has 6 Eu at 3.13 Å.", "Formation energy: −2.092 eV per atom, from bcc Eu (space group Im-3m, antiferromagnetic in BLYP) and trigonal Se (space group P3_121).", "Magnetism: ferromagnetic, with a net moment of 7.00 μB per formula unit (μ₀M = 1.333 T). The pairs that Se bridges at over 140° are Eu–Se–Eu at 6.26 Å (180°). The moments within atomic spheres, whose radii are about 0.4 of each atom's shortest bond and so grow with it, are Eu 6.84, Se −0.04 μB.", "This is the lowest state found from five collinear starts. On the structure relaxed from parallel spins, rougher runs with fewer k-points give the states these energies in meV per Eu, by the share of Eu–Eu pairs that are opposed: parallel, 0; 1/4 at 4.42 Å and half at 6.26 Å, +9.4; 2/3 at 4.42 Å and none at 6.26 Å, +15.0; half at 4.42 Å and all at 6.26 Å, +16.1. With each relaxed and with the full k-points, the best other state of short period lies 14.6 meV per Eu higher. An order that turns over less often, as with two layers up and two down, or unevenly, as with one spin in four, lies closer to parallel spins, at +9.2 meV per Eu with the full k-points, but isn't counted as the best other state. The list leaves out further states, from +17.5 up.", "Band gap (BLYP): none, as the valence and conduction bands overlap, by at least 0.14 eV. The density of states at the Fermi level, averaged over about 0.1 eV, is 0.28 per eV per atom. Its spin polarisation is 93%, in favour of the majority spin. It is on the verge of being a half-metal, and isn't counted as one: the minority spin has a gap of 2.33 eV, with the Fermi level within 0.05 eV of its upper edge."]}, "run_times": {"this_calculation": ["BLYP single point, 6 runs (spin-polarised): from 2 s (2 atoms, 6×6×6 k-mesh) to 24 s (8 atoms, 256 k-points, light settings) on 4 vCPUs (Intel Xeon), summing to 69 s.", "BLYP single point (8 atoms, 1,024 k-points, spin-polarised): 22 s on 16 vCPUs (Intel Xeon).", "BLYP relaxation, 3 runs (2 atoms, spin-polarised): from 14 s (15×15×15 k-mesh, 2 steps) to 29 s (16×16×16 k-mesh, 2 steps) on 4 vCPUs (Intel Xeon), summing to 67 s.", "BLYP relaxation (4 atoms, 2,048 k-points, spin-polarised, 4 steps): 27 s on 16 vCPUs (Intel Xeon).", "BLYP single point with band energies, 4 runs (2 atoms, 16×16×16 k-mesh, spin-polarised): from 8 s (bands at 8 k-points) to 14 s (bands at 376 k-points) on 4 vCPUs (Intel Xeon), summing to 39 s.", "Together these used 25 vCPU-minutes."]}}